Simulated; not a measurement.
{"formula": "HfRh4Zn2Ge", "space_group": "P4/mmm", "property": "Bader charges", "method": {"name": "r²SCAN, with Bader's analysis of the density", "program": "our DFT code", "known_error": "In our tests on over 100 crystals, our DFT code's and VASP's mean charges of an element differed by 0.01 e in the median, and by about 0.3 e at most, in perchlorates, where our DFT code's match a calculation with all the electrons."}, "notes": ["Sites are numbered by element in the order of the structure's list, and are given only where an element's atoms differ by 0.05 e or more.", "A Bader charge is not an oxidation state: in a salt it's usually smaller, and in an alloy it also counts how the atoms share the space.", "Our own script averages the atoms' charges, and gives any maximum of the density on a bond between two like atoms of a non-metal or metalloid to those atoms.", "Electrons between the atoms, as in an electride, count as an atom's unless the density has a maximum there.", "The values leave out spin–orbit coupling."], "values": {"mean_charges_e": {"Hf": 1.76, "Rh": -0.73, "Zn": 0.38, "Ge": 0.39}, "charges_of_unlike_sites_e": {"Zn1": 0.51, "Zn2": 0.25}, "mean_basin_volumes_Å3": {"Hf": 12.0, "Rh": 16.8, "Zn": 11.0, "Ge": 12.6}}, "structure": {"cell": {"a": 4.211, "c": 6.417}, "sites": [["Hf", "1a", 0, 0, 0], ["Rh", "4i", 0, 0.5, 0.2664], ["Zn", "1b", 0, 0, 0.5], ["Zn", "1c", 0.5, 0.5, 0], ["Ge", "1d", 0.5, 0.5, 0.5]], "relaxed_in": "r²SCAN", "starting_structure": "a calculated one from the Open Quantum Materials Database"}, "ground_state": {"method": "r²SCAN", "program": "our DFT code", "energy_above_hull_meV_per_atom": 0, "magnetic_order": "none"}, "run_times": {"this_property": ["Our DFT code, r²SCAN single point with Bader charges (8 atoms, 720 k-points): 20 s on 4 vCPUs (AMD EPYC)."]}}